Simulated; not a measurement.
{"formula": "Ag2AsS2", "space_group": "Pc", "property": "band gap under pressure", "method": {"name": "r²SCAN, from cells of slightly less and more volume with the shape and atoms relaxed, at 0 K", "program": "dft", "known_error": "In our tests of r²SCAN on nine mostly stiff crystals without moments, the gap's dE/d ln V was on average 1.0 eV from the measured one and its dE/dP 7 meV per GPa, though a soft crystal's error per GPa can be many times that."}, "notes": ["The remaining notes are on the crystal's structure and ground state.", "r²SCAN puts Cu's and Ag's filled d levels too high, so such a compound's gap is typically 0.6 to 1.1 eV too narrow, and can close."], "caution": "Some of these results are doubtful; see the notes after them.", "values": {"gap_slope_with_pressure_meV_per_GPa": -9.1, "gap_slope_with_log_volume_eV": 0.41, "least_direct_gap_slope_with_log_volume_eV": -0.04, "hydrostatic_bulk_modulus_GPa": 44.8}, "structure": {"cell": {"a": 9.696, "b": 13.013, "c": 6.9, "beta": 99.29}, "sites": [["Ag", "2a", 0, 0.0013, 0], ["Ag", "2a", 0.1115, 0.1751, 0.7538], ["Ag", "2a", 0.1196, 0.2949, 0.1501], ["Ag", "2a", 0.1992, 0.4038, 0.5623], ["Ag", "2a", 0.3992, 0.0985, 0.2596], ["Ag", "2a", 0.5134, 0.3932, 0.4696], ["Ag", "2a", 0.7296, 0.1047, 0.7399], ["Ag", "2a", 0.8515, 0.4074, 0.97], ["As", "2a", 0.4643, 0.333, 0.0205], ["As", "2a", 0.4721, 0.1879, 0.7784], ["As", "2a", 0.7769, 0.1836, 0.1931], ["As", "2a", 0.7869, 0.3247, 0.4446], ["S", "2a", 0.0055, 0.1317, 0.2518], ["S", "2a", 0.248, 0.4005, 0.941], ["S", "2a", 0.3199, 0.0794, 0.8894], ["S", "2a", 0.3509, 0.2451, 0.4926], ["S", "2a", 0.5867, 0.4355, 0.8529], ["S", "2a", 0.6731, 0.0683, 0.3592], ["S", "2a", 0.8875, 0.2568, 0.7314], ["S", "2a", 0.9542, 0.4202, 0.3392]], "relaxed_in": "r²SCAN", "starting_structure": "a measured one from the Crystallography Open Database"}, "ground_state": {"method": "r²SCAN", "program": "dft", "energy_above_hull_meV_per_atom": 0, "band_gap_eV": 0.82, "magnetic_order": "none"}, "notes_on_the_results": {"notes": ["With 2% less and more volume (steps of 0.02 in ln V), and the shape and atoms relaxed, the pressure changes by +0.94 and −0.85 GPa, which is a bulk modulus of 44.8 GPa. Each 1% of volume changes a by 0.37%, b by 0.21% and c by 0.41%, and the angles too.", "The r²SCAN gap changes by −9 meV when squeezed and by +7 meV when stretched, so dE/d ln V is 0.41 eV and dE/dP is −9.1 meV per GPa.", "The least direct gap changes by +4 meV when squeezed and by +2 meV when stretched, so its dE/d ln V is −0.04 eV and its dE/dP is 1.0 meV per GPa. The two sides differ, so that slope is rough.", "A slope of under 1 eV in the volume is within the method's error, so even its sign is unsure.", "The remaining notes are on the crystal's structure and ground state.", "The crystal's relaxation moved far from the starting structure."]}, "run_times": {"this_property": ["r²SCAN relaxation in a fixed cell, 7 runs (40 atoms, 48 k-points): from 91 s (3 steps) to 4.1 min (7 steps) on 16 vCPUs (AMD EPYC), summing to 18 min.", "r²SCAN single point with band energies, 3 runs (40 atoms, 36 k-points, bands at 23 k-points): 46 to 53 s each on 16 vCPUs (AMD EPYC), summing to 2.5 min.", "Together these used 5.6 vCPU-hours."]}}